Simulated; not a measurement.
{"subject": "Diffusion of one Pd adatom on Si(100)-(2×1), with one Cl on each dimer atom", "series": ["Adatoms on Si(100)-(2×1), with one Cl on each dimer atom, in which the adatom changes"], "substrate": "The cell has Cl₈H₁₆Si₅₆ and one adatom, in 10.87 × 10.87 Å at 90°, and is 26.4 Å high. The slab was cut from the bulk crystal, with 7 atomic layers and an H-capped back. The lowest 2 layers and their H are held. Its lattice constants are r²SCAN+rVV10's. The clean slab was relaxed in each semilocal method, also from one random shake, which found nothing lower by over 0.02 eV.", "method": {"r²SCAN+rVV10": "Plane-wave PAW in the DFT code, with a cutoff of 510 eV (the middle of a smooth one), 2 × 2 k-points shifted off Γ, Gaussian smearing of 0.01 eV extrapolated to zero, and a dipole correction. Spin is collinear, with a free moment. Each site and saddle is converged to 0.03 eV/Å on DFT's own forces, and each saddle's DFT curvature along its path is negative or nearly zero, unless a doubt says otherwise. Forces had an SCF tolerance of 1e-6 eV an atom, which is looser than the default. Each energy had the default, and the program's search for lower electronic states.", "rev-vdW-DF2": "Converged in the same way in the same cell, with a cutoff of 510 eV. r²SCAN+rVV10's points didn't give its barriers, so it had a search of its own, from those paths.", "PBEsol": "Converged in the same way in the same cell, with a cutoff of 510 eV. r²SCAN+rVV10's points didn't give its barriers, so it had a search of its own, from those paths.", "HSE06+D3(BJ)": "Single points on r²SCAN+rVV10's structures, at 510 eV, with the search for lower electronic states. D3 has its published weights, under which its coefficients can jump along a path, so the barriers are HSE06's without it. Only each route's highest saddle was repeated.", "search": "The learned potential PET-MAD-S v1.6.0, corrected to this case's 29 r²SCAN+rVV10 points, proposed the structures. From 14 unlike places it found 4 sites and traced 6 paths between sites. Exchange with the surface's atoms isn't covered. Every energy here is DFT's, but which sites a saddle joins, and the stability of each point in other directions, rest on that corrected potential. Two uncorrected potentials also relaxed starts on and between the surface's caps. DFT tried 4 proposals of theirs, which gave no site under the lowest until then. Further rounds let routes stop at minima beneath the surface that lie above the lowest site, but DFT converged no lower route, so the sites and routes are the earlier rounds'.", "left_out": "The energies have no zero-point or thermal part, and no spin–orbit coupling. The cell is neutral, and the surface has no defects but those named."}, "known_errors": ["Against 87 measured barriers on flat faces, mostly of metals, r²SCAN+rVV10's median error is 26% (0.08 eV), more often too high than too low, which misses our mark of 20%. Between cases that share an adatom or a substrate and differ by over 0.1 eV, it has the right order in 169 of 186 pairs, with a mean error of 47% of the mean difference. The measurements have errors too, and those of different laboratories sometimes differ severalfold. Only 9 of them aren't on metals (Ge(001), Si(001), TiO2(110), graphene), and there the median error is 31% (0.09 eV), or 26% in PBEsol.", "Against 26 measured adsorption energies of metal atoms, nearly all on metals, r²SCAN+rVV10's median error is 26% (0.53 eV; always guessing the measured median gives 15%), and it binds too strongly in 21. That misses our mark of 10%.", "A harder search from other starts, begun on another potential, was made for 19 random cases of this sort (4 slower ones, on the less symmetric faces above all, had not ended, and may do worse). It changed 1 of 18 barriers by over 0.03 eV (+0.12 eV), and 3 more had a value in only one of the searches. Rearranged structures are only met by chance, and it met one over 0.1 eV below the usual search's lowest in 4 of those cases. In one its lowest site was 0.1 eV (3%) lower.", "Thicker or wider slabs of this sort weren't tried with an adatom."], "meanings": "An adsorption energy is from the clean slab and the free atom, and is negative where the atom binds. A barrier for hopping is the highest saddle on the lowest route that was found from the adatom's lowest site to a copy of it, less that site's energy. A structure counts as rearranged, and not as a site, if an atom of the slab has left its place, or if the adatom lies over 2 Å below where it would touch the slab from above (by covalent radii). The capping Cl isn't counted in that height, so a site may lie between the caps or under them. At a site no such Cl has come off the slab.", "doubts": ["Some of these results are doubtful; see the notes after them."], "energies_eV": {"barrier for hopping, in the easiest direction": {"r²SCAN+rVV10": 0.142, "HSE06": 0.146}, "barrier for hopping, in any other direction": {"r²SCAN+rVV10": 0.803, "HSE06": 0.747}, "adsorption energy": {"r²SCAN+rVV10": -3.93, "HSE06+D3(BJ)": -3.506}, "adsorption energy in the rearranged structure": {"r²SCAN+rVV10": -4.09}}, "not_found": ["The barrier for hopping in the easiest direction isn't given in rev-vdW-DF2, as rev-vdW-DF2's lowest route runs below the site from which it starts, by a DFT point on its path, so the atom may be trapped on the way. That route's top lies 0.21 eV above the site.", "The barrier for hopping in the easiest direction isn't given in PBEsol, as PBEsol's lowest route runs below the site from which it starts, by a DFT point on its path, so the atom may be trapped on the way. That route's top lies 0.44 eV above the site.", "The barrier for hopping in any other direction isn't given in rev-vdW-DF2, as rev-vdW-DF2's lowest route runs below the site from which it starts, by a DFT point on its path, so the atom may be trapped on the way. That route's top lies 0.48 eV above the site.", "The barrier for hopping in any other direction isn't given in PBEsol, as PBEsol's lowest route runs below the site from which it starts, by a DFT point on its path, so the atom may be trapped on the way. That route's top lies 0.44 eV above the site.", "The adsorption energy isn't given in rev-vdW-DF2. Near r²SCAN+rVV10's site it converged to -3.52 eV, in a structure that its search didn't count as a site, and the lowest one that it did count has -3.19 eV.", "The adsorption energy isn't given in PBEsol, as its search lost a lower site."], "agreement_between_methods": ["The barrier for hopping spans 0.004 eV among these 2 methods, or 3% of their mean size.", "The adsorption energy spans 0.424 eV among these 2 methods, or 11% of their mean size.", "They agree on the sign of each energy that more than one of them gives."], "routes_in_r²SCAN+rVV10": {"barrier for hopping, in the easiest direction": "The route runs along the dimer rows. On the corrected potential the route has 2 moves, of 2.5 and 1.3 Å, and advances by (2.7, 2.7) Å.", "barrier for hopping, in any other direction": "The route runs across the dimer rows. On the corrected potential the route has 4 moves, of 2.8, 2.0, 2.0 and 2.8 Å, and advances by (-5.4, 5.4) Å."}, "sites_and_saddles_in_r²SCAN+rVV10": {"lowest site": {"nearest_neighbours_A": "1 Si at 2.36, 2 Si at 2.47, 2 Si at 2.77", "height_over_the_clean_slab's_outermost_atom_A": -2.51, "most_displaced_atom_of_the_slab": "Si, by 0.10 Å", "adatom's_Bader_charge_e": -0.29, "adatom's_Hirshfeld_moment_muB": 0.0, "highest_filled_and_lowest_empty_level_at_the_sampled_k_points_from_the_vacuum_eV": {"r²SCAN+rVV10": [-6.1, -4.69], "HSE06+D3(BJ)": [-6.43, -4.58]}, "atoms_around_the_adatom_A": "Pd 0.00 0.00 0.00; Si -0.90 -0.90 -1.98; Si -2.34 0.49 -0.62; Si 0.49 -2.34 -0.62; Si 2.31 -1.40 0.61; Si -1.40 2.31 0.61; Si 1.81 1.81 -1.89; Si 3.23 0.40 -0.62; Si 0.40 3.23 -0.62; Cl 1.88 -0.91 2.58; Cl -0.91 1.88 2.58; Si 0.47 0.47 -3.33"}, "saddle of the hop in the easiest direction": {"energy_over_the_lowest_site_eV": 0.142, "nearest_neighbours_A": "2 Si at 2.36, 1 Si at 2.39", "height_over_the_clean_slab's_outermost_atom_A": -2.04, "most_displaced_atom_of_the_slab": "Cl, by 0.08 Å", "adatom's_Bader_charge_e": -0.31, "adatom's_Hirshfeld_moment_muB": 0.0, "highest_filled_and_lowest_empty_level_at_the_sampled_k_points_from_the_vacuum_eV": {"r²SCAN+rVV10": [-6.04, -4.63], "HSE06+D3(BJ)": [-6.39, -4.52]}, "adatom's_rough_share_of_the_motion_along_the_path": 0.93, "atoms_around_the_adatom_A": "Pd 0.00 0.00 0.00; Si -1.47 1.47 -1.12; Si 1.47 -1.47 -1.13; Si 0.00 0.00 -2.39; Si 3.24 -0.53 0.09; Si 0.53 -3.24 0.09; Si -0.54 3.25 0.10; Si -3.25 0.54 0.10; Cl 2.65 -0.02 2.02; Cl 0.02 -2.65 2.02; Cl -2.67 0.03 2.02; Cl -0.03 2.67 2.03"}, "saddle of the hop in another direction": {"energy_over_the_lowest_site_eV": 0.803, "nearest_neighbours_A": "2 Si at 2.38, 1 Si at 2.60, 2 Cl at 2.71", "height_over_the_clean_slab's_outermost_atom_A": -0.76, "most_displaced_atom_of_the_slab": "Cl, by 0.34 Å", "adatom's_Bader_charge_e": -0.1, "adatom's_Hirshfeld_moment_muB": 0.0, "highest_filled_and_lowest_empty_level_at_the_sampled_k_points_from_the_vacuum_eV": {"r²SCAN+rVV10": [-5.83, -4.68], "HSE06+D3(BJ)": [-6.18, -4.57]}, "adatom's_rough_share_of_the_motion_along_the_path": 0.84, "atoms_around_the_adatom_A": "Pd 0.00 0.00 0.00; Si -1.03 -1.80 -1.17; Si 1.81 1.02 -1.17; Si 0.83 -0.83 -2.32; Cl -0.71 -2.49 0.82; Cl 2.49 0.71 0.82; Si 0.04 2.68 -1.17; Si -2.68 -0.04 -1.17; Cl -3.15 0.43 0.80; Cl -0.43 3.15 0.80; Si -1.77 1.77 -2.37; Si -0.46 0.46 -3.83"}, "rearranged structure": {"energy_over_the_lowest_site_eV": -0.16, "place": "beneath the surface", "nearest_neighbours_A": "3 Si at 2.43, 2 Si at 2.46, 1 Si at 2.74", "height_over_the_clean_slab's_outermost_atom_A": -3.15, "most_displaced_atom_of_the_slab": "Cl, by 0.30 Å", "adatom's_Bader_charge_e": -0.48, "adatom's_Hirshfeld_moment_muB": 0.0, "highest_filled_and_lowest_empty_level_at_the_sampled_k_points_from_the_vacuum_eV": {"r²SCAN+rVV10": [-5.97, -4.71]}, "atoms_around_the_adatom_A": "Pd 0.00 0.00 0.00; Si -0.42 -2.39 0.04; Si 2.39 0.42 0.04; Si 1.44 -1.44 1.32; Si 0.93 1.89 -1.29; Si -1.89 -0.93 -1.29; Si -0.47 0.47 -2.66; Si -3.27 0.51 -0.02; Si -0.51 3.27 -0.02; Si -2.30 2.30 1.18; Cl 1.07 -1.07 3.32; Cl -1.76 1.76 3.10; Si 3.62 -0.89 -1.47; Si 0.89 -3.62 -1.47"}}, "in_the_other_searches": {"rev-vdW-DF2": {"lowest site": {"nearest_neighbours_A": "1 Si at 2.34, 2 Si at 2.36, 2 Cl at 2.55", "size_of_the_adatom's_moment_muB": 0.0}, "saddle of the easiest hop": {"nearest_neighbours_A": "1 Si at 2.25, 1 Si at 2.28", "size_of_the_adatom's_moment_muB": 0.0}}, "PBEsol": {"lowest site": {"nearest_neighbours_A": "1 Si at 2.32, 1 Si at 2.34, 1 Si at 2.35, 2 Cl at 2.50", "size_of_the_adatom's_moment_muB": 0.0}, "saddle of the easiest hop": {"nearest_neighbours_A": "2 Si at 2.38, 1 Si at 2.57, 2 Cl at 2.66", "size_of_the_adatom's_moment_muB": 0.0}}}, "clean_surface": {"band_edges_on_a_Γ_centred_2x2_mesh_from_the_vacuum_eV": {"r²SCAN+rVV10": [-6.15, -4.9], "HSE06+D3(BJ)": [-6.49, -4.8]}, "the_same_at_the_k_points_of_the_adatom's_runs,_which_can_miss_the_edges": {"r²SCAN+rVV10": [-6.22, -4.71], "HSE06+D3(BJ)": [-6.55, -4.6]}}, "free_atom": {"moment_muB": {"r²SCAN+rVV10": 0.0, "rev-vdW-DF2": 0.0, "PBEsol": 0.0, "HSE06+D3(BJ)": 0.0}}, "notes_on_the_results": {"doubts": ["rev-vdW-DF2 converged on a lower minimum than the one given, which the search's last paths don't include, so it may have missed a lower site.", "The search met a structure in which the atom has gone beneath the surface, or displaced or reacted with its atoms, and which is 0.16 eV lower in r²SCAN+rVV10, 0.41 eV lower in rev-vdW-DF2 and 0.56 eV lower in PBEsol. So any barriers are those of a metastable adatom, and the barrier to that structure, which wasn't calculated, may be lower.", "In r²SCAN+rVV10 and PBEsol a path between sites that is lower than the hop leads down into a rearranged structure, on the corrected potential. It wasn't counted as a hop, so the atom may well sink or react before it hops, and no rates are given."]}, "run_times": ["r²SCAN+rVV10 relaxation of a clean slab (80 atoms): 61 s on 16 vCPUs (AMD EPYC).", "search for sites and paths on the learned potential PET-MAD-S v1.6.0 (81 atoms): 178 s on 8 vCPUs (Intel Xeon).", "r²SCAN+rVV10 single points that steer the search in the DFT code, 13 runs (81 atoms): 76 to 332 s each on 16 vCPUs (AMD EPYC, AMD EPYC 9755, Intel Xeon, Intel Xeon 6975P-C).", "search for sites and paths on the learned potential PET-MAD-S v1.6.0, corrected to the DFT points so far, 14 runs (81 atoms): 250 to 979 s each on 8 vCPUs (AMD EPYC, Intel Xeon).", "r²SCAN+rVV10 points that settle a minimum, and its search for lower states, in the DFT code, 4 runs (81 atoms): 140 to 403 s each on 16 vCPUs (AMD EPYC, Intel Xeon).", "r²SCAN+rVV10 points that settle a saddle, and its search for lower states, in the DFT code, 3 runs (81 atoms): 140 to 307 s each on 16 vCPUs (AMD EPYC, Intel Xeon).", "search for sites between the caps, on the learned potential PET-MAD-S v1.6.0 (81 atoms): 110 s on 16 vCPUs (AMD EPYC).", "search for sites between the caps, on the learned potential PET-OMat-S v1.0.0 (81 atoms): 42 s on 16 vCPUs (AMD EPYC).", "r²SCAN+rVV10 single point of a clean slab, with the search for lower states, in the DFT code (80 atoms): 48 s on 16 vCPUs (AMD EPYC).", "r²SCAN+rVV10 states of a free atom in the DFT code (1 atoms): 108 s on 8 vCPUs (AMD EPYC).", "r²SCAN+rVV10 single point of a clean slab, for its band edges, in the DFT code (80 atoms): 9 s on one H200.", "r²SCAN+rVV10 single points for the adatom's vibrations in the DFT code, 3 runs (81 atoms): 113 to 135 s each on 16 vCPUs (AMD EPYC 9755, Intel Xeon 6975P-C).", "rev-vdW-DF2 relaxation of a clean slab, 2 runs (80 atoms): 29 to 65 s each on 16 vCPUs (AMD EPYC).", "rev-vdW-DF2 single point of a clean slab, with the search for lower states, in the DFT code (80 atoms): 61 s on 16 vCPUs (AMD EPYC).", "rev-vdW-DF2 states of a free atom in the DFT code (1 atoms): 38 s on 8 vCPUs (AMD EPYC).", "rev-vdW-DF2 points that settle a minimum, and its search for lower states, in the DFT code, 4 runs (81 atoms): 150 to 325 s each on 16 vCPUs (Intel Xeon).", "rev-vdW-DF2 points that settle a saddle, and its search for lower states, in the DFT code, 4 runs (81 atoms): 125 to 364 s each on 16 vCPUs (AMD EPYC, Intel Xeon).", "rev-vdW-DF2 single points that steer the search in the DFT code, 6 runs (81 atoms): 86 to 141 s each on 16 vCPUs (AMD EPYC, AMD EPYC 9755, Intel Xeon 6975P-C).", "PBEsol relaxation of a clean slab, 2 runs (80 atoms): 17 to 48 s each on 16 vCPUs (AMD EPYC).", "PBEsol single point of a clean slab, with the search for lower states, in the DFT code (80 atoms): 51 s on 16 vCPUs (AMD EPYC).", "PBEsol states of a free atom in the DFT code (1 atoms): 21 s on 8 vCPUs (AMD EPYC).", "PBEsol points that settle a minimum, and its search for lower states, in the DFT code, 3 runs (81 atoms): 117 to 270 s each on 16 vCPUs (AMD EPYC, Intel Xeon).", "PBEsol points that settle a saddle, and its search for lower states, in the DFT code, 5 runs (81 atoms): 103 to 328 s each on 16 vCPUs (AMD EPYC, Intel Xeon).", "PBEsol single points that steer the search in the DFT code, 6 runs (81 atoms): 61 to 144 s each on 16 vCPUs (AMD EPYC 9755, Intel Xeon, Intel Xeon 6975P-C).", "HSE06+D3(BJ) single point of a clean slab, with the search for lower states, in the DFT code (80 atoms): 27 s on one H200.", "HSE06+D3(BJ) states of a free atom in the DFT code (1 atoms): 50 s on 8 vCPUs (Intel Xeon).", "HSE06+D3(BJ) single point of a clean slab, for its band edges, in the DFT code (80 atoms): 8 s on one H200.", "HSE06+D3(BJ) single points, with the search for lower states, in the DFT code (81 atoms): 61 s on one H100."]}